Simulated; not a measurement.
{"formula": "KNaCa2Br6", "space_group": "R3", "property": "refractive index and optical absorption", "method": {"name": "r²SCAN+rVV10 by independent particles, moved to HSE06's gap, without excitons, local fields, phonons or spin–orbit coupling", "program": "dft", "known_error": "In our tests on 54 crystals with direct gaps over 1.2 eV, it missed the refractive index measured below the gap by 3% on average, while Abbe numbers were about a quarter too high, and absorption near the edge was often only half the measured."}, "notes": ["The onsets rest on HSE06's gap, which is too narrow in such halides, and leave out excitons, which lower a real edge and so take back part of that error. In our tests on five, that gap lay from 1.5 eV under the measured edge of absorption to 0.3 above it.", "The remaining notes are on the crystal's structure and ground state.", "The gap of a halide in r²SCAN+rVV10 is typically 25 to 35% too narrow, by our tests."], "caution": "Some of these results are doubtful; see the notes after them.", "values": {"refractive_index_at_long_wavelengths": 1.71, "electronic_permittivity": 2.93, "refractive_index_at_589_nm": 1.74, "birefringence_at_long_wavelengths": 0.005, "birefringence_at_589_nm": 0.005, "abbe_number": 35, "onset_of_direct_absorption_at_1_per_μm_eV": 5.88, "onset_above_band_gap_eV": 0.06, "onset_of_direct_absorption_at_10_per_μm_eV": 6.5, "direct_absorption_at_589_nm_per_μm": 0, "efficiency_of_an_ideal_solar_cell_0.5_μm_thick_by_direct_absorption_percent": 0.0}, "structure": {"cell": {"a": 7.554, "c": 19.697}, "sites": [["K", "3a", 0, 0, 0], ["Na", "3a", 0, 0, 0.4849], ["Ca", "3a", 0, 0, 0.2842], ["Ca", "3a", 0, 0, 0.7904], ["Br", "9b", 0.0111, 0.3676, 0.5441], ["Br", "9b", 0.0152, 0.6084, 0.0459]], "relaxed_in": "r²SCAN+rVV10", "starting_structure": "a calculated one from the Alexandria database"}, "ground_state": {"method": "r²SCAN+rVV10", "program": "dft", "energy_above_hull_meV_per_atom": 31, "magnetic_order": "none"}, "notes_on_the_results": {"notes": ["Every transition is moved up by 0.58 eV, which makes the least direct gap 5.82 eV, as in HSE06. That is also its band gap.", "The transition across r²SCAN+rVV10's least direct gap, at Γ, is allowed: its Kane energy 2|p|²/m is 2.68 eV, as a mean over polarisations (0.00 across c and 8.0 along c). Another strong transition lies only 0.06 eV higher, and isn't counted.", "The polarisations' onsets lie close together: their spread, from where one reaches 1 per μm to where all do, is 0.07 eV.", "Up to 13 eV, the mean ε₂, smoothed by 0.1 eV, has peaks of 4.7 at 7.2 eV, 4.1 at 8.5 eV and 3.8 at 9.6 eV.", "Spin–orbit coupling, which is left out, narrows the least direct gap by 0.15 eV, and may move the onsets by as much."]}, "run_times": {"this_property": ["HSE06 single point with band energies (10 atoms, 16 k-points, bands at 2 k-points): 12 s on 16 vCPUs (Intel Xeon).", "r²SCAN+rVV10 single point with independent-particle optics (10 atoms, 4×4×4 k-mesh, 107 bands, k·p interpolation between the k-points): 53 s on 4 vCPUs (Intel Xeon).", "r²SCAN+rVV10 single point with independent-particle optics (10 atoms, 4×4×4 k-mesh, 1 k-point for the optics, 41 empty bands): 57 s on 4 vCPUs (Intel Xeon).", "Together these used 11 vCPU-minutes."]}}